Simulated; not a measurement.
{"formula": "Fe2PtGe", "space_group": "P4/mmm", "property": "optical response and colour of a metal", "method": {"name": "r²SCAN", "program": "dft", "known_error": "In our tests on 21 metals, its reflectance near 633 nm missed the measured one by 4 percentage points in the median, but by 19 to 28 in copper, TiN and AuAl₂, and in an earlier test by 38 in VN."}, "notes": ["The spectrum is that of independent particles, without local fields or spin–orbit coupling. The free electrons' damping isn't calculated, but taken as 0.1 eV. The transitions between bands are smeared by 0.1 eV, and their lifetimes, which would smooth peaks and dips, are left out.", "A reflectance is a flat surface's at normal incidence, and the colour is that of its mirror reflection in daylight. They and ε are means over polarisations. The film is free-standing and has that mean ε, and the sunlight is AM1.5G. The sphere is far smaller than the wavelength, and a value for a range is a mean over photon energy.", "These are the figures of the magnetic order that is given, and can change much with that order. The plasma energy and colour can be far off if the moments are false.", "The lowest plasmon is taken as the first energy at which ε₁ rises through zero with an ε₂ under 2, or under 5 if that zero is sharp. The strongest peak of energy loss can lie far higher. Over 8 eV ε₁ often grazes zero, so the plasmon can be many eV wide, and another zero could have counted. Its energy hasn't been tested against measurement.", "The remaining notes are on the crystal's structure and ground state.", "r²SCAN puts the magnetic metals Cr, Fe and Co too low in energy beside many of their compounds, so one that has been made can seem unstable, most of all where that element is among its competing phases.", "r²SCAN can give a metal moments that are too large, or that the real one lacks, and can choose the wrong order."], "structure": {"cell": {"a": 3.687, "c": 4.001}, "sites": [["Fe", "2e", 0, 0.5, 0.5], ["Pt", "1a", 0, 0, 0], ["Ge", "1c", 0.5, 0.5, 0]], "relaxed_in": "r²SCAN", "starting_structure": "a calculated one from the Alexandria database"}, "values": {"unscreened_plasma_energy_of_free_electrons_eV": 5.79, "least_unscreened_plasma_energy_over_polarisations_eV": 4.72, "polarisation_of_plasmon_and_onset": "across c", "lowest_plasmon_eV": 17.96, "interband_onset_eV": null, "reflectance_percent": {"450 nm": 47, "550 nm": 47, "633 nm": 53, "650 nm": 55}, "permittivity_at_633_nm": {"ε1": -2.9, "ε2": 15}, "interband_ε2": {"0.5 eV": 38, "0.75 eV": 31, "1 eV": 26, "1.25 eV": 23, "1.5 eV": 21, "2 eV": 14, "3 eV": 13, "5 eV": 9.5}, "plasmonic_quality_−ε1/ε2_at_633_nm": 0.19, "colour_CIELAB": {"L*": 75, "a*": 3, "b*": 2, "C*": 4}, "sunlight_absorbed_by_an_opaque_piece_percent": 40, "daylight_through_a_10_nm_film_percent": 31, "width_of_hyperbolic_range_eV": 0.0, "absorption_of_a_small_sphere_in_water_um2_per_um3": {"400 to 700 nm": 17, "700 to 1350 nm": 5.7}, "mean_interband_ε2_from_800_to_2500_nm": 27}, "ground_state": {"method": "r²SCAN", "program": "dft", "energy_above_hull_meV_per_atom": 86, "magnetic_order": "ferromagnetic"}, "notes_on_the_results": {"notes": ["The free electrons' plasma energy is 5.79 eV (6.3 across c and 4.7 along c). The plasmon is given for light polarised across c, where the crystal conducts best. That polarisation's ε₁ first rises through zero at 2.19 eV, but with an ε₂ of 13 that is too damped to count as a plasmon. The lowest zero that is sharp, or has little loss, is the plasmon at 17.96 eV.", "For light polarised across c, the ε₂ of the transitions between bands is already over 1 at 0.3 eV, the lowest energy that is looked at, so no onset is given. A clear window, in which it stays under 1 just above the plasmon, is looked for only where the plasmon lies under 5 eV.", "At 633 nm, depending on the polarisation, it reflects 55% across c and 50% along c, a contrast of 6 points by the unrounded values.", "The absorption of a small sphere of it in water has no strong, clear peak between 0.5 and 5 eV, but rises to 49 μm² per μm³ by 5 eV. The sphere's plasmon needs ε₁ near −3.5 and a small ε₂.", "From 3.60 eV to 6.07 eV, ε₁ is negative for one polarisation and positive for another, and that is the widest of several such stretches. But to count as hyperbolic it has to be larger in size than ε₂ in both, and no such range is 0.05 eV wide. Within that stretch it comes nearest at 5.79 eV, where ε is −2.8 + 8.9i across c and 3.1 + 9.6i along c."]}, "run_times": {"this_property": ["r²SCAN single point with independent-particle optics (4 atoms, 3,920 k-points, 1,960-point k-mesh for the optics, 70 bands, k·p interpolation between the k-points, spin-polarised): 1.9 min on 4 vCPUs (Intel Xeon)."]}}